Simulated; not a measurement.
{"formula": "Ni3PtZn4", "space_group": "Pmmm", "property": "electric field gradients and quadrupole couplings", "method": {"name": "r²SCAN", "program": "our DFT code", "known_error": "These runs use's own PAW data, which differ from the ground state's."}, "notes": ["The gradients are for atoms at rest. Vzz is the tensor's principal value of largest size. A coupling is the size of eQVzz/h, for the isotope's tabulated quadrupole moment Q (Stone, IAEA, INDC(NDS)-0833, 2021). A site's number counts its element's sites in the structure's order.", "Spin–orbit coupling is left out, which can move the gradients at and beside Pt. In our tests it moved some heavy elements' by next to nothing, and Bi's in Bi₂Se₃ by over half.", "We haven't compared a gradient at Pt with measurement, so the known error doesn't cover it."], "caution": "Some of these results are doubtful; see the notes after them.", "structure": {"cell": {"a": 3.344, "b": 3.841, "c": 7.658}, "sites": [["Ni", "1a", 0, 0, 0], ["Ni", "2r", 0, 0.5, 0.242], ["Pt", "1c", 0, 0, 0.5], ["Zn", "1f", 0.5, 0.5, 0], ["Zn", "1h", 0.5, 0.5, 0.5], ["Zn", "2s", 0.5, 0, 0.2382]], "relaxed_in": "r²SCAN", "starting_structure": "a calculated one from the Alexandria database"}, "values": {"sites": {"Ni1": {"Vzz_1e21_V_per_m2": 2.79, "asymmetry": 0.06, "isotope": "61Ni", "quadrupole_coupling_size_MHz": 10.9, "highest_NQR_line_MHz": 5.46}, "Ni2": {"Vzz_1e21_V_per_m2": 2.82, "asymmetry": 0.0, "isotope": "61Ni", "quadrupole_coupling_size_MHz": 11.0, "highest_NQR_line_MHz": 5.52}, "Pt": {"Vzz_1e21_V_per_m2": 15.3, "asymmetry": 0.01, "Vzz_axis": "along a"}, "Zn1": {"Vzz_1e21_V_per_m2": -1.49, "asymmetry": 0.56, "isotope": "67Zn", "quadrupole_coupling_size_MHz": 4.4, "highest_NQR_line_MHz": 1.25}, "Zn2": {"Vzz_1e21_V_per_m2": 3.64, "asymmetry": 0.3, "isotope": "67Zn", "quadrupole_coupling_size_MHz": 10.7, "highest_NQR_line_MHz": 3.16}, "Zn3": {"Vzz_1e21_V_per_m2": -1.77, "asymmetry": 0.86, "isotope": "67Zn", "quadrupole_coupling_size_MHz": 5.23, "highest_NQR_line_MHz": 1.42}}}, "ground_state": {"method": "r²SCAN", "program": "our DFT code", "energy_above_hull_meV_per_atom": 15, "magnetic_order": "none"}, "notes_on_the_results": {"notes": ["By Löwdin's projections in our DFT code, Pt's d orbitals hold 9.35 electrons, and dxy + dx²−y² − (dxz + dyz)/2 − dz² is −0.02, with z along the axis of Vzz. These counts move charge from anions to cations, so they compare only between sites with like neighbours, and to about 0.03 electron. A positive imbalance makes Vzz more positive, but uneven p orbitals, which aren't counted, often outweigh it.", "The gradient at Pt is what is left of large parts that cancel.", "The gradient at Ni1 and Ni2 is less sure than the known error says. In our repeats of gradients over 0.3 × 10²¹ V/m² that passed our other checks, our DFT code's and VASP's sizes differed by over a quarter at 17 of 48 sites of Ni, against 4% of the sites of most other elements.", "At Ni1, Ni2, Zn1, Zn2 and Zn3, a coarser mesh of k-points may change the gradient by up to a quarter, or by 0.04 × 10²¹ V/m² where it is small.", "Where the asymmetry is near 1, Vzz's sign and axis say little."]}, "run_times": {"this_property": ["Our DFT code, r²SCAN single point with electric field gradients (8 atoms, 4,032 k-points): 71 s on 4 vCPUs (Intel Xeon).", "Our DFT code, r²SCAN single point with electric field gradients on a coarser k-mesh as a check (8 atoms, 1,848 k-points): 97 s on 4 vCPUs (Intel Xeon).", "Our DFT code, r²SCAN single point (8 atoms, 880 k-points): 40 s on 4 vCPUs (AMD EPYC).", "Together these used 14 vCPU-minutes."]}}